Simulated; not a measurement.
{"subject": "Diffusion of one Ni adatom on Rh(111) under 1.5% of biaxial compression", "series": ["Adatoms on Rh(111) under 1.5% of biaxial compression, in which the adatom changes", "Ni adatoms on Rh(111), under strain, in which the biaxial strain changes"], "substrate": "The cell has Rh₆₄ and one adatom, in 10.53 × 10.53 Å at 60°, and is 22.1 Å high. It was cut from the fcc crystal (a = 3.780 Å in PBEsol), with close-packed rows along x, and its lowest 32 atoms are held. The clean slab was relaxed in each semilocal method, also from one random shake, which found nothing lower by over 0.02 eV. No other reconstruction was tried, whatever the real face does.", "method": {"PBEsol": "Plane-wave PAW in the DFT code, with a cutoff of 420 eV (the middle of a smooth one), 3 × 3 k-points centred on Γ, Gaussian smearing of 0.15 eV extrapolated to zero, and a dipole correction. Spin is collinear, with a free moment. Each site and saddle is converged to 0.03 eV/Å on DFT's own forces, and each saddle's DFT curvature along its path is negative or nearly zero, unless a doubt says otherwise. Forces had an SCF tolerance of 1e-6 eV an atom, which is looser than the default. Each energy had the default, and the program's search for lower electronic states. In a magnetic slab that search keeps the order of the slab's moments.", "r²SCAN+rVV10": "Converged in the same way at its own lattice constant (+0.2%), with a cutoff of 510 eV. Its points began at PBEsol's, and it had no search of its own for other sites or paths.", "RPBE": "Converged in the same way at its own lattice constant (+1.9%), with a cutoff of 420 eV. Its points began at PBEsol's, and it had no search of its own for other sites or paths.", "search": "The learned potential PET-OMat-S v1.0.0 and then PET-MAD-S v1.6.0, corrected to this case's 10 PBEsol points, proposed the structures. From 6 unlike places it found 2 sites and traced 1 path between sites, and 4 exchanges with one surface atom, of which DFT followed the lowest if it came within about 0.6 eV of the hops. Every energy here is DFT's, but which sites a saddle joins, and the stability of each point in other directions, rest on that corrected potential. An exchange that DFT didn't follow can still end far below the adatom's lowest site.", "left_out": "The energies have no zero-point or thermal part, and no spin–orbit coupling. The cell is neutral, and the surface has no defects but those named."}, "known_errors": ["No measurement on a strained, capped, alloyed or partly covered metal was compared. Against 87 measured barriers on flat faces, mostly of metals, r²SCAN+rVV10's median error is 26% (0.08 eV), more often too high than too low, which misses our mark of 20%. Between cases that share an adatom or a substrate and differ by over 0.1 eV, it has the right order in 169 of 186 pairs, with a mean error of 47% of the mean difference. The measurements have errors too, and those of different laboratories sometimes differ severalfold. On the 67 that all three have, the median errors are 25% in r²SCAN+rVV10, 26% in PBEsol and 19% in RPBE.", "Against 26 measured adsorption energies of metal atoms, nearly all on metals, r²SCAN+rVV10's median error is 26% (0.53 eV; always guessing the measured median gives 15%), and it binds too strongly in 21. That misses our mark of 10%.", "A harder search from other starts, begun on another potential, was made for 24 random cases of this sort. It changed none of 31 barriers by over 0.03 eV, and 2 more had a value in only one of the searches. Rearranged structures are only met by chance, and it met one over 0.1 eV below the usual search's lowest in 1 of those cases. In one its lowest site was 1.6 eV (20%) higher.", "In 15 random cases on flat metals, two more layers with a finer k-mesh and more vacuum changed barriers by a mean of 0.01 eV (2% of their mean size) and at most 0.03 eV, and adsorption energies by a mean of 0.04 eV (1% or less of their mean size) and at most 0.14 eV. In 1 case the larger cell gave no barrier. In one more the two cells' lowest sites were unlike structures, 2.8 eV apart.", "In 11 random cases on flat metals, a wider cell changed barriers by a mean of 0.01 eV (3% of their mean size) and at most 0.07 eV, and adsorption energies by a mean of 0.04 eV (1% of their mean size) and at most 0.11 eV. In one more the two cells' lowest sites were unlike structures, 1.1 eV apart."], "meanings": "An adsorption energy is from the clean slab and the free atom, and is negative where the atom binds. A barrier for hopping is the highest saddle on the lowest route that was found from the adatom's lowest site to a copy of it, less that site's energy. A structure counts as rearranged, and not as a site, if an atom of the slab has left its place, or if the adatom lies over 2 Å below where it would touch the slab from above (by covalent radii).", "doubts": ["Some of these results are doubtful; see the notes after them."], "energies_eV": {"barrier for hopping, in the easiest direction": {"PBEsol": 0.152, "r²SCAN+rVV10": 0.185, "RPBE": 0.143}, "adsorption energy": {"PBEsol": -4.288, "r²SCAN+rVV10": -3.777, "RPBE": -3.202}}, "agreement_between_methods": ["The barrier for hopping spans 0.042 eV among these 3 methods, or 26% of their mean size.", "The adsorption energy spans 1.086 eV among these 3 methods, or 29% of their mean size.", "They agree on the sign of each energy that more than one of them gives."], "rates_per_second": {"about": "At 25, 100, 250 and 400 °C, for crossing one copy of that saddle from the site that its barrier counts from, by transition-state theory with no tunnelling or recrossing. Every method takes PBEsol's prefactors, which treat the adatom alone, on a held slab, as a quantum harmonic oscillator. The prefactors haven't been checked against measurements, and an error of 0.1 eV in a barrier changes a rate 49-fold at 25 °C and 5.6-fold at 400 °C.", "hopping, in the easiest direction": {"prefactor": "2.4e12, 2.4e12, 2.4e12, 2.4e12 (from vibrations of 3.2, 3.2 and 7.0 THz at the site, and 4.2 and 7.0 THz across the saddle)", "note": "The barrier is under 3 kT from 400 °C in PBEsol and RPBE. The motion is then no longer by separate hops, and the rate is only a scale.", "PBEsol": "6.6e9, 2.1e10, 8.3e10, 1.8e11", "r²SCAN+rVV10": "1.8e9, 7.7e9, 4.0e10, 1.0e11", "RPBE": "9.3e9, 2.8e10, 1.0e11, 2.1e11", "fastest_over_slowest": "5.1, 3.7, 2.5, 2.1"}}, "routes_in_PBEsol": {"barrier for hopping, in the easiest direction": "Routes of this height span the whole plane. On the corrected potential one of them has 2 moves, of 1.5 and 1.5 Å, and advances by (1.3, 2.3) Å."}, "sites_and_saddles_in_PBEsol": {"lowest site": {"place": "an fcc hollow (above no atom of the second layer)", "nearest_neighbours_A": "3 Rh at 2.38", "height_over_the_clean_slab's_outermost_atom_A": 1.84, "most_displaced_atom_of_the_slab": "Rh, by 0.04 Å", "adatom's_Bader_charge_e": 0.18, "adatom's_Hirshfeld_moment_muB": 0.07, "cell's_moment_muB": 0.1, "change_in_the_work_function_eV": -0.44, "atoms_around_the_adatom_A": "Ni 0.00 0.00 0.00; Rh 1.34 -0.77 -1.81; Rh -1.34 -0.77 -1.81; Rh 0.00 1.55 -1.81; Rh 0.00 -3.04 -1.83; Rh -2.64 1.52 -1.83; Rh 2.64 1.52 -1.83"}, "saddle of the hop": {"energy_over_the_lowest_site_eV": 0.152, "place": "a bridge", "nearest_neighbours_A": "2 Rh at 2.31", "height_over_the_clean_slab's_outermost_atom_A": 1.84, "most_displaced_atom_of_the_slab": "Rh, by 0.07 Å", "adatom's_Bader_charge_e": 0.18, "adatom's_Hirshfeld_moment_muB": 0.21, "cell's_moment_muB": 0.25, "change_in_the_work_function_eV": -0.44, "adatom's_rough_share_of_the_motion_along_the_path": 0.99, "atoms_around_the_adatom_A": "Ni 0.00 0.00 0.00; Rh 0.70 1.18 -1.86; Rh -0.67 -1.20 -1.86; Rh -1.94 1.12 -1.79; Rh 1.96 -1.13 -1.79; Rh -3.29 -1.15 -1.84; Rh -0.65 3.42 -1.84; Rh 0.68 -3.44 -1.84; Rh 3.32 1.14 -1.84; Rh -0.65 0.37 -4.02"}, "other site 1": {"energy_over_the_lowest_site_eV": 0.026, "place": "an hcp hollow (above an atom of the second layer)", "nearest_neighbours_A": "3 Rh at 2.38", "height_over_the_clean_slab's_outermost_atom_A": 1.83, "most_displaced_atom_of_the_slab": "Rh, by 0.04 Å", "adatom's_Bader_charge_e": 0.19, "adatom's_Hirshfeld_moment_muB": 0.43, "cell's_moment_muB": 0.55, "change_in_the_work_function_eV": -0.44, "atoms_around_the_adatom_A": "Ni 0.00 0.00 0.00; Rh 1.35 0.78 -1.80; Rh 0.00 -1.56 -1.80; Rh -1.35 0.78 -1.80; Rh 0.00 3.05 -1.81; Rh 2.64 -1.52 -1.81; Rh -2.64 -1.52 -1.81; Rh 0.00 0.00 -3.99"}}, "clean_surface": {"work_function_eV": {"PBEsol": 5.33, "r²SCAN+rVV10": 5.27, "RPBE": 4.99}, "top_layer's_d_band_centre_from_the_Fermi_level_eV": {"PBEsol": {"Rh": -1.96}}, "largest_Hirshfeld_moment_of_an_atom_muB": {"PBEsol": 0.0, "r²SCAN+rVV10": 0.38, "RPBE": 0.0}}, "free_atom": {"moment_muB": {"PBEsol": 2.0, "r²SCAN+rVV10": 2.0, "RPBE": 2.0}}, "notes_on_the_results": {"doubts": ["The methods give the adatom unlike spins at its lowest site, with 0.1 μB in PBEsol, 1.1 μB in r²SCAN+rVV10 and 0.7 μB in RPBE.", "The clean slab is magnetic in r²SCAN+rVV10 (up to 0.38 μB on an atom), but not in PBEsol and RPBE. That magnetism may be an error of the functional, which its values then carry."]}, "run_times": ["r²SCAN+rVV10 relaxation of a bulk metal in the DFT code (1 atoms): 9 s on 8 vCPUs (AMD EPYC).", "r²SCAN+rVV10 relaxation of a clean slab (64 atoms): 1,171 s on 16 vCPUs (AMD EPYC).", "PBEsol relaxation of a bulk metal in the DFT code (1 atoms): 8 s on 8 vCPUs (AMD EPYC).", "PBEsol relaxation of a clean slab, 2 runs (64 atoms): 50 to 258 s each on 16 vCPUs (AMD EPYC).", "search for sites and paths on the learned potential PET-OMat-S v1.0.0 (65 atoms): 100 s on 8 vCPUs (AMD EPYC).", "PBEsol single points that steer the search in the DFT code, 3 runs (65 atoms): 10 to 13 s each on one H100.", "search for sites and paths on the learned potential PET-MAD-S v1.6.0, corrected to the DFT points so far, 2 runs (65 atoms): 118 to 129 s each on 8 vCPUs (Intel Xeon).", "PBEsol points that settle a minimum, and its search for lower states, in the DFT code, 2 runs (65 atoms): 44 to 55 s each on one H100.", "PBEsol points that settle a saddle, and its search for lower states, in the DFT code (65 atoms): 49 s on one H100.", "PBEsol single point of a clean slab, with the search for lower states, in the DFT code (64 atoms): 338 s on 16 vCPUs (AMD EPYC).", "PBEsol states of a free atom in the DFT code (1 atoms): 58 s on 8 vCPUs (AMD EPYC).", "PBEsol single points for the adatom's vibrations in the DFT code, 2 runs (65 atoms): 28 to 31 s each on one H100.", "r²SCAN+rVV10 single point of a clean slab, with the search for lower states, in the DFT code (64 atoms): 672 s on 16 vCPUs (Intel Xeon 6975P-C).", "r²SCAN+rVV10 states of a free atom in the DFT code (1 atoms): 150 s on 8 vCPUs (AMD EPYC).", "r²SCAN+rVV10 points that settle a minimum, and its search for lower states, in the DFT code, 2 runs (65 atoms): 53 to 57 s each on one H100.", "r²SCAN+rVV10 points that settle a saddle, and its search for lower states, in the DFT code (65 atoms): 64 s on one H100.", "RPBE relaxation of a bulk metal in the DFT code (1 atoms): 8 s on 8 vCPUs (AMD EPYC).", "RPBE relaxation of a clean slab, 2 runs (64 atoms): 40 to 307 s each on 16 vCPUs (AMD EPYC, Intel Xeon).", "RPBE single point of a clean slab, with the search for lower states, in the DFT code (64 atoms): 496 s on 16 vCPUs (Intel Xeon).", "RPBE states of a free atom in the DFT code (1 atoms): 18 s on 8 vCPUs (AMD EPYC).", "RPBE points that settle a minimum, and its search for lower states, in the DFT code, 2 runs (65 atoms): 27 to 37 s each on one H100.", "RPBE points that settle a saddle, and its search for lower states, in the DFT code (65 atoms): 41 s on one H100."]}